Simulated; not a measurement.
{"formula": "Mg2CoRuP2", "space_group": "Ibam", "property": "magnetic moments under pressure", "method": {"name": "r²SCAN, from cells of slightly less and more volume with the shape and atoms relaxed, at 0 K", "program": "dft", "known_error": "In our tests of r²SCAN on three strongly magnetic metals, the net moment's fall with pressure was within 12% of the measured one in two of them, but three times too small in YFe₂, and in 29 crystals whose d ln m/d ln V was 1 or more, another meta-GGA found no magnetic order in half, and typically differed by a factor of two in the rest."}, "notes": ["The remaining notes are on the crystal's structure and ground state.", "r²SCAN puts the magnetic metals Cr, Fe and Co too low in energy beside many of their compounds, so one that has been made can seem unstable, most of all where that element is among its competing phases.", "r²SCAN can give a metal moments that are too large, or that the real one lacks, and can choose the wrong order."], "caution": "The crystal's structure or ground state is in some doubt; see the notes after the results.", "structure": {"cell": {"a": 5.448, "b": 11.648, "c": 5.57}, "sites": [["Mg", "8j", 0.2427, 0.1661, 0], ["Co", "4a", 0, 0, 0.25], ["Ru", "4b", 0.5, 0, 0.25], ["P", "8j", 0.2373, 0.891, 0]], "relaxed_in": "r²SCAN", "starting_structure": "a calculated one from the Alexandria database"}, "values": {"log_moment_slope_with_log_volume": 2.31, "hydrostatic_bulk_modulus_GPa": 128}, "ground_state": {"method": "r²SCAN", "program": "dft", "energy_above_hull_meV_per_atom": 81, "magnetic_order": "antiferromagnetic", "kind_of_order_is_decided_in_this_method": false}, "notes_on_the_results": {"notes": ["With 2% less and more volume (steps of 0.02 in ln V), and the shape and atoms relaxed, in the same magnetic order, the pressure changes by +2.68 and −2.43 GPa, which is a bulk modulus of 128 GPa. Each 1% of volume changes a by 0.30%, b by 0.37% and c by 0.33%.", "The integral of the spin density's size, which is 0.14 μB per atom, changes by −4.52% when squeezed and by +4.71% when stretched, so d ln m/d ln V is 2.31.", "The remaining notes are on the crystal's structure and ground state.", "The magnetic order is undecided, since the lowest states are too close to rank with confidence."]}, "run_times": {"this_property": ["r²SCAN relaxation in a fixed cell, 6 runs (24 atoms, 252 k-points, spin-polarised): from 49 s (4 steps) to 1.9 min (3 steps) on 16 vCPUs, summing to 6.8 min."]}}